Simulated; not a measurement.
{"material": "amorphous Zr₇₂Ti₁₈N₁₀", "nominal_atomic_percent": {"N": 10.0, "Ti": 18.0, "Zr": 72.0}, "how_its_cells_were_made": "The learned potential PET-MAD-S 1.6 cooled 6 melts of about 100 atoms (starting temperature 3200 to 3400 K) at 73 to 680 K/ps, with its pressure corrected to DFT's, to 45% of their starting temperature, and then to 300 K in a few ps. VASP, in r²SCAN at one k-point, without spin, then relaxed each glass's atoms and volume at 0 K. Springs keep nitrogen atoms from pairing while a cell is hot, so a real melt might lose that nitrogen as gas. So fast a quench leaves more disorder than a real glass has, and the composition may really crystallise or unmix.", "cell": "Number 1 of 6. One cell's values scatter about the glass's.", "atoms_in_the_cell": {"N": 10, "Ti": 18, "Zr": 72}, "structure": {"method": "A learned potential's quench, relaxed in r²SCAN by VASP.", "cubic_cell_side_angstrom": 12.68, "positions_angstrom": {"N": [[4.01, 3.87, 9.29], [7.93, 3.97, 7.56], [8.37, 5.08, 3.41], [8.86, 8.84, 10.57], [10.74, 2.35, 11.66], [9.88, 6.45, 11.76], [7.98, 11.89, 11.65], [8.3, 2.41, 4.93], [6.54, 1.91, 8.79], [6.54, 8.73, 3.68]], "Ti": [[6.42, 4.93, 2.76], [0.43, 8.41, 1.29], [8.06, 4.34, 5.43], [8.02, 7.02, 4.04], [9.63, 8.79, 6.01], [8.12, 8.9, 8.66], [1.08, 0.63, 1.78], [6.14, 12.58, 12.4], [6.16, 12.09, 5.38], [7.75, 3.33, 9.63], [8.56, 0.44, 4.51], [2.63, 4.3, 10.8], [0.64, 7.78, 7.71], [5.46, 7.62, 8.8], [9.92, 8.44, 12.32], [4.24, 4.32, 0.29], [3.24, 8.85, 1.75], [5.15, 7.38, 3.24]], "Zr": [[5.12, 0.81, 7.55], [3.46, 0.3, 3.9], [5.81, 10.08, 1.79], [7.13, 9.88, 11.37], [8.08, 10.21, 3.98], [12.65, 9.02, 10.79], [2.28, 7.56, 4.12], [7.3, 0.07, 9.71], [3.4, 8.32, 6.81], [8.05, 1.81, 7.05], [11.2, 3.19, 1.07], [9.86, 4.29, 11.14], [10.34, 1.42, 9.59], [8.83, 1.34, 12.2], [4.36, 9.99, 4.42], [6.57, 8.48, 6.13], [2.5, 7.37, 9.91], [11.48, 9.97, 8.0], [2.68, 2.23, 8.7], [12.03, 6.17, 12.1], [8.66, 11.29, 1.05], [10.73, 0.54, 2.51], [4.13, 9.34, 11.54], [3.4, 4.92, 2.96], [10.93, 0.11, 6.89], [2.74, 12.29, 6.84], [3.02, 5.35, 7.91], [9.89, 10.97, 10.59], [6.54, 0.23, 2.52], [11.81, 0.49, 12.26], [10.61, 2.48, 5.06], [0.77, 5.16, 5.7], [2.21, 10.11, 8.96], [7.72, 8.32, 1.54], [5.14, 2.26, 10.55], [0.37, 12.5, 9.5], [8.36, 11.23, 7.06], [8.5, 2.91, 2.73], [1.57, 3.57, 0.89], [1.55, 10.96, 12.34], [10.11, 3.94, 7.95], [9.11, 5.75, 1.23], [1.05, 10.32, 6.01], [0.03, 2.91, 10.71], [5.44, 6.87, 0.38], [2.37, 6.53, 0.22], [11.53, 10.58, 0.89], [0.56, 0.56, 4.96], [11.13, 10.94, 4.45], [4.49, 2.15, 1.64], [0.08, 2.54, 7.38], [5.38, 10.43, 8.16], [10.44, 8.25, 2.62], [6.01, 2.35, 4.65], [5.21, 5.39, 10.32], [2.36, 1.37, 11.84], [7.81, 6.81, 11.04], [10.45, 7.45, 9.63], [3.1, 2.77, 5.71], [4.99, 5.64, 5.44], [4.0, 12.16, 10.26], [7.86, 6.11, 7.93], [6.94, 3.77, 12.59], [0.12, 5.86, 2.42], [10.51, 5.21, 3.97], [1.29, 10.65, 3.02], [0.21, 5.36, 9.1], [10.8, 6.38, 6.77], [3.71, 11.91, 1.04], [0.75, 3.02, 3.51], [5.66, 3.72, 7.69], [12.3, 8.0, 4.87]]}}, "density": {"method": "The volume that VASP's r²SCAN gave after the learned potential's quench.", "known_error": "Against 31 measured amorphous metals it was 3% high on average, and its root-mean-square error in a change was 9%.", "g_per_cm3": 6.17}, "resistivity": {"method": "Calculated by the Kubo–Greenwood formula, in r²SCAN without spin, by our plane-wave PAW DFT code, at 500 eV on a shifted 3×3×3 mesh. The formula's delta function is broadened to a half-width of 0.1 eV at 1/e of its height. The conductivity is averaged over the axes. The structure is VASP's relaxed one, with no thermal motion, so the temperature enters only by the Fermi function. Spin–orbit coupling, localisation beyond the cell, and a real sample's impurities, voids and surfaces are left out.", "known_error": "It narrowly missed our bar on 93 measured amorphous metals with under 40% of Mn, Fe and Co. It was about 10% low on average, and the root-mean-square error of the logarithm was 26% (32% among films), against 53% for one constant. By a split made afterwards, the 71 that are based on transition metals give 21% against 28%, with 83% of clearly different pairs in the right order, where our bar is 85%. All ten that measure over 300 µΩ cm came out at 0.4 to 0.7 of that. Only one of the 93 held nitrogen, and none was a boride or phosphide of an early transition metal.", "at_300_k_microohm_cm": 176.0, "at_other_broadenings_microohm_cm": {"0.05 eV": 179.0, "0.2 eV": 168.0, "0.4 eV": 156.0}, "notes_on_the_results": {"cautions": ["Among the checked alloys that were calculated at 100 to 200 µΩ cm, one constant did as well as this method (22%), so a small difference from another such alloy may not be real."]}}, "density_of_states": {"method": "Our sums over the same levels, in r²SCAN without spin, by our plane-wave PAW DFT code, each broadened by exp(−x²/s²) with s = 0.15 eV, and counting both spins.", "known_error": "It wasn't checked against measurements. A measured Sommerfeld coefficient is larger than the bare one, by the electrons' coupling to vibrations and spins.", "at_the_fermi_level_per_ev_and_atom": 1.0}, "run_times": ["r²SCAN ground state and Kubo–Greenwood sums in our DFT code (100 atoms): 311 s on 16 vCPUs (AMD EPYC)."]}